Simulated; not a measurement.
{"series": "Na between the atoms in different crystals", "what_changes": "the host, in order of its band gap", "about": "These values are gathered from the members' own records, and the series may have further members that aren't given here. A pair of members is compared in the methods that have both. The methods disagree on it if two put it in opposite orders, each by more than any stated margin, and it's otherwise too close to tell if one is within that margin. Signs are counted likewise. A percentage is null where the mean size is within the margin. Agreement between methods doesn't show that they're right.", "quantities": [{"quantity": "the donor level, at which it stops being positive, in eV below the conduction-band bottom", "methods_and_checks": ["Each member is one guest atom in a supercell at one k-point, corrected for the cell's size, and usually by a larger cell in r²SCAN, which in narrow gaps has four. With VASP its structures were searched for in PBEsol and relaxed in r²SCAN, with rVV10 where that is named. The hybrids HSE06 and DD-RSH-CAM, in our DFT code, start mainly from those and from each other's, and r²SCAN's levels are set against HSE06's band edges, so the three aren't independent. Spin–orbit coupling is left out. Where an element has several sites, members may be on different ones. A value that isn't settled is left out, and the members' own records have further doubts. On 104 measured levels r²SCAN was 14% of the gap off on average, which passed our mark. It missed on 3d metals on a site and in Ge. On 105 measured levels HSE06 was 13% of the gap off on average, which passed our mark. It missed on 3d metals on a site, on interstitials and in Ge. On 98 measured levels DD-RSH-CAM was 16% of the gap off on average, which passed our mark. It missed on 3d metals on a site, on interstitials, in Ge, on single acceptors, on interstitial hydrogen and on 3d metals. The tests of the method as it's run here weren't blind: the calculation, and our rules for which values count, were refined after results on those cases had been seen, though nothing was fitted to them. In earlier blind tests against measurement, all three passed our mark on hydrogen and missed it on single donors, and r²SCAN passed it on 3d metals and missed it on single acceptors. A level in the gap is never negative, so the tally of signs says nothing here."], "members": [{"member": "SnO (P4/nmm)", "note": "A hydrogen-like model gives it in each method.", "r²SCAN+rVV10": 0.01, "HSE06": 0.01, "DD-RSH-CAM": 0.01}, {"member": "InN (P6_3mc)", "note": "A hydrogen-like model gives it in each method.", "r²SCAN": 0.01, "HSE06": 0.0, "DD-RSH-CAM": 0.0}, {"member": "InSb (F-43m)", "note": "A hydrogen-like model gives it in each method.", "r²SCAN+rVV10": 0.0, "HSE06": 0.0, "DD-RSH-CAM": 0.0}, {"member": "InAs (F-43m)", "note": "A hydrogen-like model gives it in each method.", "r²SCAN+rVV10": 0.0, "HSE06": 0.0, "DD-RSH-CAM": 0.0}, {"member": "MoSi2 (P6_222)", "note": "At a charge of +1, 0 and −1 it has taken one Si's site in r²SCAN, so the atom without a site is the host's.", "r²SCAN": 0.3, "HSE06": 0.31, "DD-RSH-CAM": 0.23}, {"member": "Sb2Te3 (R-3m)", "note": "A hydrogen-like model gives it in each method.", "r²SCAN+rVV10": 0.0, "HSE06": 0.0, "DD-RSH-CAM": 0.0}, {"member": "Te (P3_121)", "note": "A hydrogen-like model gives it in each method.", "r²SCAN+rVV10": 0.0, "HSE06": 0.0, "DD-RSH-CAM": 0.0}, {"member": "Ge (Fd-3m)", "note": "A hydrogen-like model gives it in each method.", "r²SCAN": 0.0, "HSE06": 0.0, "DD-RSH-CAM": 0.0}, {"member": "GeTe (R3m)", "note": "None is counted, though there may be one, in each method. It was also given starting structures that our other runs suggested, which other members may have lacked. At a charge of −1 it has taken one Ge's site in r²SCAN+rVV10, so the atom without a site is the host's."}, {"member": "GaSb (F-43m)", "note": "A hydrogen-like model gives it in each method.", "r²SCAN+rVV10": 0.0, "HSE06": 0.0, "DD-RSH-CAM": 0.0}, {"member": "Bi3SbTe6 (R-3m)", "note": "A hydrogen-like model gives it in each method.", "r²SCAN+rVV10": 0.0, "HSE06": 0.0, "DD-RSH-CAM": 0.0}, {"member": "GeSi3 (P-4m2)", "note": "A hydrogen-like model gives it in each method.", "r²SCAN": 0.03, "HSE06": 0.03, "DD-RSH-CAM": 0.03}, {"member": "PbSe (Fm-3m)", "note": "A hydrogen-like model gives it in each method.", "r²SCAN+rVV10": 0.0, "HSE06": 0.0, "DD-RSH-CAM": 0.0}, {"member": "PbS (Fm-3m)", "note": "A hydrogen-like model gives it in each method.", "r²SCAN+rVV10": 0.0, "HSE06": 0.0, "DD-RSH-CAM": 0.0}, {"member": "Bi2Se3 (R-3m)", "note": "A hydrogen-like model gives it in each method.", "r²SCAN+rVV10": 0.0, "HSE06": 0.0, "DD-RSH-CAM": 0.0}, {"member": "Bi2Te3 (R-3m)", "note": "A hydrogen-like model gives it in each method.", "r²SCAN+rVV10": 0.0, "HSE06": 0.0, "DD-RSH-CAM": 0.0}, {"member": "NbO2 (I4_1/a)", "note": "It isn't settled in r²SCAN. The host is probably unstable at 0 K.", "HSE06": 0.28, "DD-RSH-CAM": 0.34}, {"member": "In3AlAs4 (P-43m)", "note": "A hydrogen-like model gives it in each method.", "r²SCAN+rVV10": 0.0, "HSE06": 0.0, "DD-RSH-CAM": 0.0}, {"member": "GaAlSb2 (P-4m2)", "note": "A hydrogen-like model gives it in each method.", "r²SCAN+rVV10": 0.01, "HSE06": 0.01, "DD-RSH-CAM": 0.01}, {"member": "As2Se3 (C2/m)", "note": "A hydrogen-like model gives it in each method.", "r²SCAN+rVV10": 0.0, "HSE06": 0.0, "DD-RSH-CAM": 0.0}, {"member": "GeSi (F-43m)", "note": "A hydrogen-like model gives it in each method.", "r²SCAN": 0.02, "HSE06": 0.02, "DD-RSH-CAM": 0.02}, {"member": "Si (Fd-3m)", "note": "A hydrogen-like model gives it in each method.", "r²SCAN": 0.03, "HSE06": 0.03, "DD-RSH-CAM": 0.03}, {"member": "Cu2O (Pn-3m)", "note": "It isn't settled in DD-RSH-CAM.", "r²SCAN": 0.56, "HSE06": 0.32}, {"member": "In4AsP3 (P-43m)", "note": "A hydrogen-like model gives it in each method.", "r²SCAN+rVV10": 0.01, "HSE06": 0.0, "DD-RSH-CAM": 0.0}, {"member": "InSe (R3m)", "note": "A hydrogen-like model gives it in each method.", "r²SCAN+rVV10": 0.02, "HSE06": 0.02, "DD-RSH-CAM": 0.02}, {"member": "MoTe2 (P6_3/mmc)", "note": "A hydrogen-like model gives it in r²SCAN+rVV10. A spread carrier makes it less sure in HSE06 and DD-RSH-CAM.", "r²SCAN+rVV10": 0.03, "HSE06": 0.15, "DD-RSH-CAM": 0.16}, {"member": "GaAs (F-43m)", "note": "A hydrogen-like model gives it in each method.", "r²SCAN": 0.01, "HSE06": 0.0, "DD-RSH-CAM": 0.0}, {"member": "MoSe2 (P6_3/mmc)", "note": "A hydrogen-like model gives it in each method.", "r²SCAN+rVV10": 0.05, "HSE06": 0.05, "DD-RSH-CAM": 0.05}, {"member": "MoS2 (P6_3/mmc)", "note": "A hydrogen-like model gives it in each method.", "r²SCAN+rVV10": 0.09, "HSE06": 0.09, "DD-RSH-CAM": 0.09}, {"member": "MoS2 (R3m)", "note": "A hydrogen-like model gives it in each method.", "r²SCAN+rVV10": 0.08, "HSE06": 0.08, "DD-RSH-CAM": 0.08}, {"member": "Al2SbAs (P-4m2)", "note": "A hydrogen-like model gives it in each method.", "r²SCAN+rVV10": 0.02, "HSE06": 0.02, "DD-RSH-CAM": 0.02}, {"member": "InP (F-43m)", "note": "A hydrogen-like model gives it in each method.", "r²SCAN+rVV10": 0.01, "HSE06": 0.0, "DD-RSH-CAM": 0.0}, {"member": "Ga7AlAs8 (F-43m)", "note": "A hydrogen-like model gives it in each method.", "r²SCAN": 0.01, "HSE06": 0.0, "DD-RSH-CAM": 0.0}, {"member": "CdSe (P6_3mc)", "note": "A hydrogen-like model gives it in each method.", "r²SCAN+rVV10": 0.02, "HSE06": 0.02, "DD-RSH-CAM": 0.02}, {"member": "Ge4Se3S (P-1)", "note": "None is counted, though there may be one, in each method."}, {"member": "Sb2Se3 (Pnma)", "note": "None is counted, though there may be one, in each method."}, {"member": "WSe2 (P6_3/mmc)", "note": "A hydrogen-like model gives it in each method.", "r²SCAN+rVV10": 0.06, "HSE06": 0.06, "DD-RSH-CAM": 0.06}, {"member": "WS2 (P6_3/mmc)", "note": "A hydrogen-like model gives it in each method.", "r²SCAN+rVV10": 0.08, "HSE06": 0.08, "DD-RSH-CAM": 0.08}, {"member": "Al4Sb3As (P-43m)", "note": "A hydrogen-like model gives it in each method.", "r²SCAN+rVV10": 0.02, "HSE06": 0.02, "DD-RSH-CAM": 0.02}, {"member": "CdTe (F-43m)", "note": "A hydrogen-like model gives it in each method.", "r²SCAN+rVV10": 0.01, "HSE06": 0.01, "DD-RSH-CAM": 0.01}, {"member": "Ge4SeS3 (P-1)", "note": "None is counted, though there may be one, in each method. At a charge of −1 it has taken one Ge's site in r²SCAN+rVV10, so the atom without a site is the host's."}, {"member": "ZnO (P6_3mc)", "note": "A hydrogen-like model gives it in each method.", "r²SCAN": 0.03, "HSE06": 0.03, "DD-RSH-CAM": 0.03}, {"member": "Ga3AlAs4 (P-43m)", "note": "A hydrogen-like model gives it in each method.", "r²SCAN": 0.01, "HSE06": 0.0, "DD-RSH-CAM": 0.0}, {"member": "HfS2 (P-3m1)", "note": "A hydrogen-like model gives it in each method.", "r²SCAN+rVV10": 0.02, "HSE06": 0.02, "DD-RSH-CAM": 0.02}, {"member": "BAs (F-43m)", "note": "A hydrogen-like model gives it in each method.", "r²SCAN": 0.05, "HSE06": 0.05, "DD-RSH-CAM": 0.05}, {"member": "Al8SbAs7 (F-43m)", "note": "A hydrogen-like model gives it in each method.", "r²SCAN": 0.03, "HSE06": 0.03, "DD-RSH-CAM": 0.03}, {"member": "BP (F-43m)", "note": "A hydrogen-like model gives it in each method.", "r²SCAN": 0.06, "HSE06": 0.06, "DD-RSH-CAM": 0.06}, {"member": "AlSb (F-43m)", "note": "A hydrogen-like model gives it in each method.", "r²SCAN+rVV10": 0.03, "HSE06": 0.03, "DD-RSH-CAM": 0.03}, {"member": "GaAlAs2 (P-4m2)", "note": "A hydrogen-like model gives it in HSE06. None is counted, though there may be one, in r²SCAN and DD-RSH-CAM.", "HSE06": 0.02}, {"member": "Sb2S3 (Pnma)", "note": "None is counted, though there may be one, in each method."}, {"member": "As2Se3 (P2_1/c)", "note": "None is counted, though there may be one, in each method. It was also given starting structures that our other runs suggested, which other members may have lacked. At a charge of −3 it has taken one As's site in r²SCAN+rVV10, so the atom without a site is the host's."}, {"member": "CdS (F-43m)", "note": "A hydrogen-like model gives it in each method.", "r²SCAN": 0.03, "HSE06": 0.03, "DD-RSH-CAM": 0.03}, {"member": "Ta3N5 (Cmcm)", "note": "A hydrogen-like model gives it in each method.", "r²SCAN": 0.0, "HSE06": 0.0, "DD-RSH-CAM": 0.0}, {"member": "CdS (P6_3mc)", "note": "A hydrogen-like model gives it in each method.", "r²SCAN+rVV10": 0.03, "HSE06": 0.03, "DD-RSH-CAM": 0.03}, {"member": "In2O3 (Ia-3)", "note": "A hydrogen-like model gives it in each method.", "r²SCAN": 0.03, "HSE06": 0.03, "DD-RSH-CAM": 0.03}, {"member": "SiC (F-43m)", "note": "A hydrogen-like model gives it in each method.", "r²SCAN": 0.04, "HSE06": 0.04, "DD-RSH-CAM": 0.04}, {"member": "SnO2 (P4_2/mnm)", "note": "A hydrogen-like model gives it in each method.", "r²SCAN": 0.02, "HSE06": 0.03, "DD-RSH-CAM": 0.03}, {"member": "ZnInGaO4 (R3m)", "note": "A hydrogen-like model gives it in each method.", "r²SCAN": 0.03, "HSE06": 0.03, "DD-RSH-CAM": 0.03}, {"member": "GeAsSe (Pnna)", "note": "None is counted, though there may be one, in each method."}, {"member": "AlAs (F-43m)", "note": "A hydrogen-like model gives it in each method.", "r²SCAN": 0.04, "HSE06": 0.04, "DD-RSH-CAM": 0.04}, {"member": "GaP (F-43m)", "note": "A hydrogen-like model gives it in each method.", "r²SCAN": 0.03, "HSE06": 0.03, "DD-RSH-CAM": 0.03}, {"member": "ZnTe (F-43m)", "note": "A hydrogen-like model gives it in each method.", "r²SCAN+rVV10": 0.02, "HSE06": 0.02, "DD-RSH-CAM": 0.02}, {"member": "InAl3As4 (P-43m)", "note": "A hydrogen-like model gives it in each method.", "r²SCAN": 0.05, "HSE06": 0.06, "DD-RSH-CAM": 0.06}, {"member": "ZnSe (F-43m)", "note": "A hydrogen-like model gives it in each method.", "r²SCAN": 0.02, "HSE06": 0.02, "DD-RSH-CAM": 0.02}, {"member": "Ga3AlP4 (P-43m)", "note": "A hydrogen-like model gives it in each method.", "r²SCAN": 0.04, "HSE06": 0.04, "DD-RSH-CAM": 0.04}, {"member": "InAlP2 (P-4m2)", "note": "A hydrogen-like model gives it in each method.", "r²SCAN": 0.05, "HSE06": 0.05, "DD-RSH-CAM": 0.05}, {"member": "AlP (F-43m)", "note": "A hydrogen-like model gives it in each method.", "r²SCAN": 0.05, "HSE06": 0.05, "DD-RSH-CAM": 0.05}, {"member": "GaAl3P4 (P-43m)", "note": "A hydrogen-like model gives it in each method.", "r²SCAN": 0.15, "HSE06": 0.15, "DD-RSH-CAM": 0.15}, {"member": "MgZn7Se8 (F-43m)", "note": "A hydrogen-like model gives it in each method.", "r²SCAN": 0.02, "HSE06": 0.02, "DD-RSH-CAM": 0.02}, {"member": "Zn2SnO4 (P4_122)", "note": "A hydrogen-like model gives it in each method.", "r²SCAN": 0.03, "HSE06": 0.03, "DD-RSH-CAM": 0.03}, {"member": "InAl3P4 (P-43m)", "note": "A hydrogen-like model gives it in each method.", "r²SCAN": 0.08, "HSE06": 0.08, "DD-RSH-CAM": 0.08}, {"member": "MgZn3Se4 (P-43m)", "note": "A hydrogen-like model gives it in each method.", "r²SCAN": 0.03, "HSE06": 0.03, "DD-RSH-CAM": 0.03}, {"member": "PbTiO3 (P4mm)", "note": "A hydrogen-like model gives it in each method.", "r²SCAN": 0.01, "HSE06": 0.01, "DD-RSH-CAM": 0.01}, {"member": "WO3 (P2_1/c)", "note": "A hydrogen-like model gives it in r²SCAN. A spread carrier makes it less sure in HSE06 and DD-RSH-CAM.", "r²SCAN": 0.01, "HSE06": 0.18, "DD-RSH-CAM": 0.44}, {"member": "TiO2 (P4_2/mnm)", "note": "It rests on a trapped carrier's orbital in r²SCAN.", "r²SCAN": 0.13, "HSE06": 0.18, "DD-RSH-CAM": 0.66}, {"member": "BaTiO3 (P4mm)", "note": "A hydrogen-like model gives it in r²SCAN and HSE06. The host is probably unstable at 0 K.", "r²SCAN": 0.0, "HSE06": 0.0, "DD-RSH-CAM": 0.68}, {"member": "CeO2 (Fm-3m)", "note": "None is counted, though there may be one, in r²SCAN. It isn't settled in HSE06 and DD-RSH-CAM."}, {"member": "SrTiO3 (Pm-3m)", "note": "A hydrogen-like model gives it in each method. The host is probably unstable at 0 K.", "r²SCAN": 0.0, "HSE06": 0.0, "DD-RSH-CAM": 0.0}, {"member": "GaN (P6_3mc)", "note": "A hydrogen-like model gives it in each method.", "r²SCAN": 0.03, "HSE06": 0.03, "DD-RSH-CAM": 0.03}, {"member": "Zn4SeS3 (P-43m)", "note": "A hydrogen-like model gives it in r²SCAN and HSE06. It isn't settled in DD-RSH-CAM.", "r²SCAN": 0.03, "HSE06": 0.03}, {"member": "Mg3CdTe4 (P-43m)", "note": "None is counted, though there may be one, in each method. At a charge of −1 it has taken one Cd's site in r²SCAN+rVV10, so the atom without a site is the host's."}, {"member": "MgZnSe2 (P-4m2)", "note": "A hydrogen-like model gives it in each method.", "r²SCAN+rVV10": 0.04, "HSE06": 0.04, "DD-RSH-CAM": 0.04}, {"member": "GeO2 (P4_2/mnm)", "note": "A hydrogen-like model gives it in each method.", "r²SCAN": 0.02, "HSE06": 0.02, "DD-RSH-CAM": 0.02}, {"member": "TiO2 (I4_1/amd)", "note": "A hydrogen-like model gives it in each method.", "r²SCAN": 0.0, "HSE06": 0.0, "DD-RSH-CAM": 0.0}, {"member": "SiC (P6_3mc)", "note": "A hydrogen-like model gives it in each method.", "r²SCAN": 0.05, "HSE06": 0.05, "DD-RSH-CAM": 0.05}, {"member": "MgZnO2 (Pmc2_1)", "note": "A hydrogen-like model gives it in each method.", "r²SCAN": 0.08, "HSE06": 0.08, "DD-RSH-CAM": 0.08}, {"member": "ZnS (F-43m)", "note": "A hydrogen-like model gives it in each method.", "r²SCAN": 0.04, "HSE06": 0.04, "DD-RSH-CAM": 0.04}, {"member": "BaTiO3 (R3m)", "note": "None is counted, though there may be one, in r²SCAN. It isn't settled in HSE06 and DD-RSH-CAM."}, {"member": "Pb2ZrTiO6 (R3m)", "note": "It rests on a trapped carrier's orbital in r²SCAN.", "r²SCAN": 0.59, "HSE06": 0.8, "DD-RSH-CAM": 1.27}, {"member": "YAl3N4 (Cm)", "note": "A hydrogen-like model gives it in HSE06. It isn't settled in r²SCAN and DD-RSH-CAM. It was also given starting structures that our other runs suggested, which other members may have lacked.", "HSE06": 0.04}, {"member": "Ga2O3 (C2/m)", "note": "A hydrogen-like model gives it in each method.", "r²SCAN": 0.03, "HSE06": 0.03, "DD-RSH-CAM": 0.03}, {"member": "Nb2O5 (C2/c)", "note": "It rests on a trapped carrier's orbital in r²SCAN. A spread carrier makes it less sure in HSE06.", "r²SCAN": 0.21, "HSE06": 0.1, "DD-RSH-CAM": 0.4}, {"member": "B4C (Cm)", "note": "None is counted, though there may be one, in each method."}, {"member": "PbZrO3 (Pbam)", "note": "None is counted, though there may be one, in r²SCAN and HSE06. It isn't settled in DD-RSH-CAM. The host is probably unstable at 0 K."}, {"member": "TeO2 (P4_12_12)", "note": "None is counted, though there may be one, in each method."}, {"member": "Ga2O3 (R-3c)", "note": "A hydrogen-like model gives it in each method.", "r²SCAN": 0.02, "HSE06": 0.02, "DD-RSH-CAM": 0.02}, {"member": "Ta2O5 (C2/c)", "note": "It rests on a trapped carrier's orbital in r²SCAN. A spread carrier makes it less sure in HSE06. It isn't settled in DD-RSH-CAM.", "r²SCAN": 0.21, "HSE06": 0.11}, {"member": "InAl7N8 (Cm)", "note": "A hydrogen-like model gives it in each method.", "r²SCAN": 0.05, "HSE06": 0.05, "DD-RSH-CAM": 0.05}, {"member": "La2O3 (Ia-3)", "note": "A spread carrier makes it less sure in HSE06 and DD-RSH-CAM. It isn't settled in r²SCAN.", "HSE06": 0.45, "DD-RSH-CAM": 0.81}, {"member": "LiNbO3 (R3c)", "note": "None is counted, though there may be one, in r²SCAN. It isn't settled in HSE06 and DD-RSH-CAM. At a charge of +1 and 0 it has taken one Li's site in r²SCAN, so the atom without a site is the host's."}, {"member": "ZrO2 (P2_1/c)", "note": "It rests on a trapped carrier's orbital in r²SCAN.", "r²SCAN": 0.51, "HSE06": 0.28, "DD-RSH-CAM": 0.62}, {"member": "HfZrO4 (Cmmm)", "note": "It rests on a trapped carrier's orbital in r²SCAN. It isn't settled in HSE06 and DD-RSH-CAM.", "r²SCAN": 0.56}, {"member": "GeO2 (P3_121)", "note": "It isn't settled in r²SCAN and HSE06.", "DD-RSH-CAM": 0.29}, {"member": "HfZrO4 (P-1)", "note": "It rests on a trapped carrier's orbital in r²SCAN.", "r²SCAN": 0.48, "HSE06": 0.38, "DD-RSH-CAM": 0.73}, {"member": "Al7BN8 (Cm)", "note": "It was also given starting structures that our other runs suggested, which other members may have lacked. At a charge of +3, +2, +1, 0 and −1 it has taken one B's site in r²SCAN, so the atom without a site is the host's.", "r²SCAN": 1.15, "HSE06": 1.12, "DD-RSH-CAM": 1.33}, {"member": "C (Fd-3m)", "r²SCAN": 1.49, "HSE06": 1.4, "DD-RSH-CAM": 1.47}, {"member": "LiTaO3 (R3c)", "note": "It rests on a trapped carrier's orbital in r²SCAN. It isn't settled in HSE06 and DD-RSH-CAM. At a charge of +1 and 0 it has taken one Li's site in r²SCAN, so the atom without a site is the host's.", "r²SCAN": 0.35}, {"member": "ZrO2 (Pca2_1)", "note": "It rests on a trapped carrier's orbital in r²SCAN. It isn't settled in HSE06 and DD-RSH-CAM.", "r²SCAN": 0.65}, {"member": "Sc2O3 (Ia-3)", "r²SCAN": 0.77, "HSE06": 0.6, "DD-RSH-CAM": 1.18}, {"member": "GaAl7N8 (Cm)", "note": "None is counted, though there may be one, in each method."}, {"member": "HfZrO4 (P2_1)", "note": "It rests on a trapped carrier's orbital in r²SCAN. It isn't settled in DD-RSH-CAM.", "r²SCAN": 0.82, "HSE06": 0.7}, {"member": "HfO2 (P2_1/c)", "note": "It isn't settled in r²SCAN.", "HSE06": 0.29, "DD-RSH-CAM": 0.62}, {"member": "ZrO2 (P4_2/nmc)", "note": "None is counted, though there may be one, in each method. It was also given starting structures that our other runs suggested, which other members may have lacked. At a charge of −3 it has taken one Zr's site in r²SCAN, so the atom without a site is the host's."}, {"member": "ScAl7N8 (Cm)", "note": "It rests on a trapped carrier's orbital in r²SCAN.", "r²SCAN": 0.66, "HSE06": 0.35, "DD-RSH-CAM": 0.44}, {"member": "BN (P6_3/mmc)", "note": "It isn't settled in r²SCAN+rVV10.", "HSE06": 0.25, "DD-RSH-CAM": 0.65}, {"member": "Si2CN4 (Aea2)", "note": "None is counted, though there may be one, in r²SCAN and HSE06.", "DD-RSH-CAM": 2.4}, {"member": "HfO2 (Pca2_1)", "note": "None is counted, though there may be one, in each method."}, {"member": "BN (F-43m)", "note": "None is counted, though there may be one, in each method. It was also given starting structures that our other runs suggested, which other members may have lacked. At a charge of −2 it has taken one B's site in r²SCAN, so the atom without a site is the host's."}, {"member": "Y3Al5O12 (Ia-3d)", "note": "It isn't settled in r²SCAN.", "HSE06": 0.3, "DD-RSH-CAM": 0.8}, {"member": "ZrSiO4 (I4_1/amd)", "r²SCAN": 0.83, "HSE06": 0.73, "DD-RSH-CAM": 1.45}, {"member": "HfO2 (P4_2/nmc)", "note": "None is counted, though there may be one, in HSE06 and DD-RSH-CAM. It isn't settled in r²SCAN."}, {"member": "Si3N4 (P31c)", "note": "None is counted, though there may be one, in each method."}, {"member": "Si2ON2 (Cmc2_1)", "note": "None is counted, though there may be one, in each method."}, {"member": "MgO (Fm-3m)", "note": "A hydrogen-like model gives it in r²SCAN and HSE06. It isn't settled in DD-RSH-CAM.", "r²SCAN": 0.05, "HSE06": 0.05}, {"member": "HfSiO4 (I4_1/amd)", "note": "None is counted, though there may be one, in each method."}, {"member": "MgAl2O4 (Fd-3m)", "note": "A hydrogen-like model gives it in each method.", "r²SCAN": 0.08, "HSE06": 0.08, "DD-RSH-CAM": 0.08}, {"member": "SiO2 (P3_221)", "note": "It rests on a trapped carrier's orbital in r²SCAN. It isn't settled in HSE06 and DD-RSH-CAM. It was also given starting structures that our other runs suggested, which other members may have lacked.", "r²SCAN": 1.22}, {"member": "Al2O3 (R-3c)", "note": "It isn't settled in r²SCAN and HSE06.", "DD-RSH-CAM": 0.15}, {"member": "CaF2 (Fm-3m)", "note": "It isn't settled in r²SCAN.", "HSE06": 0.43, "DD-RSH-CAM": 1.35}, {"member": "BeO (P6_3mc)", "note": "None is counted, though there may be one, in each method. It was also given starting structures that our other runs suggested, which other members may have lacked. At a charge of −1, −3, −4 and −5 it has taken one Be's site in r²SCAN, so the atom without a site is the host's."}, {"member": "AlF3 (R-3c)", "note": "It isn't settled in r²SCAN and HSE06.", "DD-RSH-CAM": 0.67}], "agreement": {"margin": 0.05, "all methods": {"on_each_member's_sign": {"agree": 29, "disagree": 0, "too_close_to_tell": 69}, "on_each_pair's_order": {"agree": 1961, "disagree": 48, "too_close_to_tell": 2554}}, "DD-RSH-CAM against HSE06": {"on_each_member's_sign": {"agree": 29, "disagree": 0, "too_close_to_tell": 64}, "on_each_pair's_order": {"agree": 1874, "disagree": 34, "too_close_to_tell": 2370}, "mean_difference": 0.0758, "mean_absolute_difference_as_percent_of_the_mean_size": 68.0, "mean_absolute_difference_in_changes_between_members_as_percent_of_their_mean_size": 79.0}, "r²SCAN against HSE06": {"on_each_member's_sign": {"agree": 19, "disagree": 0, "too_close_to_tell": 41}, "on_each_pair's_order": {"agree": 786, "disagree": 12, "too_close_to_tell": 972}, "mean_difference": 0.0197, "mean_absolute_difference_as_percent_of_the_mean_size": 23.2, "mean_absolute_difference_in_changes_between_members_as_percent_of_their_mean_size": 28.4}, "r²SCAN+rVV10 against HSE06": {"on_each_member's_sign": {"agree": 4, "disagree": 0, "too_close_to_tell": 28}, "on_each_pair's_order": {"agree": 83, "disagree": 1, "too_close_to_tell": 412}, "mean_difference": -0.00312, "mean_absolute_difference_as_percent_of_the_mean_size": null, "mean_absolute_difference_in_changes_between_members_as_percent_of_their_mean_size": null}}}, {"quantity": "formation energy from the elements at 0 K, with the Fermi level in mid-gap, in eV", "methods_and_checks": ["The guest comes from its element at 0 K, and any atom that it replaces returns to its own, so no compound limits their chemical potentials. The Fermi level is in the middle of HSE06's gap, and each method has its own lowest charge there. The elements have r²SCAN's structures and magnetic orders in each method, but for weak moments and moves worth under 0.05 eV, and any change that r²SCAN found in a larger supercell is added in each. Unless it's noted otherwise, the r²SCAN and rev-vdW-DF2 values are VASP's, shifted by our DFT code's difference from it on single points in r²SCAN. The HSE06 value comes from the same code and supercells as its levels, with no dispersion forces. The rev-vdW-DF2 value comes from single points in VASP on r²SCAN's structures and spins, at each charge within 0.5 eV of the lowest in r²SCAN. HSE06's and rev-vdW-DF2's formation energies haven't been checked against measurements."], "members": [{"member": "SnO (P4/nmm)", "r²SCAN+rVV10": 0.96, "HSE06": 1.27, "rev-vdW-DF2": 1.24}, {"member": "InN (P6_3mc)", "r²SCAN": 0.13, "HSE06": 0.37, "rev-vdW-DF2": 0.28}, {"member": "InSb (F-43m)", "r²SCAN+rVV10": -0.7, "HSE06": -0.44, "rev-vdW-DF2": -0.5}, {"member": "InAs (F-43m)", "r²SCAN+rVV10": -0.6, "HSE06": -0.39, "rev-vdW-DF2": -0.35}, {"member": "MoSi2 (P6_222)", "note": "The charge in mid-gap is 0 in r²SCAN, 0 in HSE06, −1 in rev-vdW-DF2. At a charge of +1, 0 and −1 it has taken one Si's site in r²SCAN, so the atom without a site is the host's.", "r²SCAN": 8.28, "HSE06": 8.66, "rev-vdW-DF2": 8.36}, {"member": "Sb2Te3 (R-3m)", "r²SCAN+rVV10": -0.9, "HSE06": -0.76, "rev-vdW-DF2": -0.61}, {"member": "Te (P3_121)", "r²SCAN+rVV10": -0.73, "HSE06": -0.49, "rev-vdW-DF2": -0.52}, {"member": "Ge (Fd-3m)", "r²SCAN": 1.04, "HSE06": 1.2, "rev-vdW-DF2": 1.18}, {"member": "GeTe (R3m)", "note": "It was also given starting structures that our other runs suggested, which other members may have lacked. At a charge of −1 it has taken one Ge's site in r²SCAN+rVV10, so the atom without a site is the host's.", "r²SCAN+rVV10": 0.35, "HSE06": 0.56, "rev-vdW-DF2": 0.65}, {"member": "GaSb (F-43m)", "r²SCAN+rVV10": 0.04, "HSE06": 0.31, "rev-vdW-DF2": 0.28}, {"member": "Bi3SbTe6 (R-3m)", "r²SCAN+rVV10": -1.18, "HSE06": -1.04, "rev-vdW-DF2": -0.87}, {"member": "GeSi3 (P-4m2)", "r²SCAN": 1.3, "HSE06": 1.43, "rev-vdW-DF2": 1.43}, {"member": "PbSe (Fm-3m)", "r²SCAN+rVV10": -0.3, "HSE06": -0.12, "rev-vdW-DF2": 0.02}, {"member": "PbS (Fm-3m)", "r²SCAN+rVV10": -0.19, "HSE06": -0.02, "rev-vdW-DF2": 0.16}, {"member": "Bi2Se3 (R-3m)", "r²SCAN+rVV10": -1.72, "HSE06": -1.56, "rev-vdW-DF2": -1.42}, {"member": "Bi2Te3 (R-3m)", "r²SCAN+rVV10": -1.27, "HSE06": -1.12, "rev-vdW-DF2": -0.94}, {"member": "NbO2 (I4_1/a)", "note": "The host is probably unstable at 0 K.", "r²SCAN": 1.06, "HSE06": 1.67, "rev-vdW-DF2": 0.91}, {"member": "In3AlAs4 (P-43m)", "r²SCAN+rVV10": -0.34, "HSE06": -0.12, "rev-vdW-DF2": -0.12}, {"member": "GaAlSb2 (P-4m2)", "r²SCAN+rVV10": -0.01, "HSE06": 0.25, "rev-vdW-DF2": 0.22}, {"member": "As2Se3 (C2/m)", "r²SCAN+rVV10": -1.46, "HSE06": -1.35, "rev-vdW-DF2": -1.19}, {"member": "GeSi (F-43m)", "r²SCAN": 1.39, "HSE06": 1.55, "rev-vdW-DF2": 1.54}, {"member": "Si (Fd-3m)", "r²SCAN": 1.53, "HSE06": 1.67, "rev-vdW-DF2": 1.68}, {"member": "Cu2O (Pn-3m)", "r²SCAN": 0.28, "HSE06": 0.95, "rev-vdW-DF2": 0.43}, {"member": "In4AsP3 (P-43m)", "r²SCAN+rVV10": -0.21, "HSE06": 0.0, "rev-vdW-DF2": 0.03}, {"member": "InSe (R3m)", "r²SCAN+rVV10": -1.39, "HSE06": -1.17, "rev-vdW-DF2": -1.09}, {"member": "MoTe2 (P6_3/mmc)", "r²SCAN+rVV10": -0.12, "HSE06": 0.09, "rev-vdW-DF2": 0.14}, {"member": "GaAs (F-43m)", "r²SCAN": 0.62, "HSE06": 0.77, "rev-vdW-DF2": 0.77}, {"member": "MoSe2 (P6_3/mmc)", "r²SCAN+rVV10": -0.27, "HSE06": -0.02, "rev-vdW-DF2": 0.03}, {"member": "MoS2 (P6_3/mmc)", "r²SCAN+rVV10": -0.51, "HSE06": -0.29, "rev-vdW-DF2": -0.2}, {"member": "MoS2 (R3m)", "r²SCAN+rVV10": -0.48, "HSE06": -0.24, "rev-vdW-DF2": -0.12}, {"member": "Al2SbAs (P-4m2)", "r²SCAN+rVV10": 0.04, "HSE06": 0.28, "rev-vdW-DF2": 0.27}, {"member": "InP (F-43m)", "r²SCAN+rVV10": -0.09, "HSE06": 0.13, "rev-vdW-DF2": 0.17}, {"member": "Ga7AlAs8 (F-43m)", "r²SCAN": 0.6, "HSE06": 0.75, "rev-vdW-DF2": 0.74}, {"member": "CdSe (P6_3mc)", "r²SCAN+rVV10": -1.54, "HSE06": -1.28, "rev-vdW-DF2": -1.32}, {"member": "Ge4Se3S (P-1)", "r²SCAN+rVV10": 0.14, "HSE06": 0.28, "rev-vdW-DF2": 0.29}, {"member": "Sb2Se3 (Pnma)", "r²SCAN+rVV10": -1.29, "HSE06": -1.09, "rev-vdW-DF2": -0.99}, {"member": "WSe2 (P6_3/mmc)", "r²SCAN+rVV10": -0.01, "HSE06": 0.27, "rev-vdW-DF2": 0.24}, {"member": "WS2 (P6_3/mmc)", "r²SCAN+rVV10": -0.2, "HSE06": 0.11, "rev-vdW-DF2": 0.07}, {"member": "Al4Sb3As (P-43m)", "r²SCAN+rVV10": -0.14, "HSE06": 0.1, "rev-vdW-DF2": 0.1}, {"member": "CdTe (F-43m)", "r²SCAN+rVV10": -1.05, "HSE06": -0.81, "rev-vdW-DF2": -0.85}, {"member": "Ge4SeS3 (P-1)", "note": "At a charge of −1 it has taken one Ge's site in r²SCAN+rVV10, so the atom without a site is the host's.", "r²SCAN+rVV10": -0.01, "HSE06": 0.15, "rev-vdW-DF2": 0.29}, {"member": "ZnO (P6_3mc)", "r²SCAN": -0.14, "HSE06": 0.18, "rev-vdW-DF2": 0.04}, {"member": "Ga3AlAs4 (P-43m)", "r²SCAN": 0.7, "HSE06": 0.84, "rev-vdW-DF2": 0.84}, {"member": "HfS2 (P-3m1)", "r²SCAN+rVV10": -2.01, "HSE06": -1.79, "rev-vdW-DF2": -1.76}, {"member": "BAs (F-43m)", "r²SCAN": 4.0, "HSE06": 4.16, "rev-vdW-DF2": 4.14}, {"member": "Al8SbAs7 (F-43m)", "r²SCAN": 0.54, "HSE06": 0.69, "rev-vdW-DF2": 0.69}, {"member": "BP (F-43m)", "r²SCAN": 5.21, "HSE06": 5.37, "rev-vdW-DF2": 5.33}, {"member": "AlSb (F-43m)", "r²SCAN+rVV10": 0.2, "HSE06": 0.44, "rev-vdW-DF2": 0.41}, {"member": "GaAlAs2 (P-4m2)", "r²SCAN": 0.73, "HSE06": 0.87, "rev-vdW-DF2": 0.87}, {"member": "Sb2S3 (Pnma)", "r²SCAN+rVV10": -1.32, "HSE06": -1.1, "rev-vdW-DF2": -0.96}, {"member": "As2Se3 (P2_1/c)", "note": "It was also given starting structures that our other runs suggested, which other members may have lacked. At a charge of −3 it has taken one As's site in r²SCAN+rVV10, so the atom without a site is the host's.", "r²SCAN+rVV10": -1.45, "HSE06": -1.24, "rev-vdW-DF2": -1.31}, {"member": "CdS (F-43m)", "r²SCAN": -1.12, "HSE06": -0.95, "rev-vdW-DF2": -0.95}, {"member": "Ta3N5 (Cmcm)", "r²SCAN": -1.5, "HSE06": -1.36, "rev-vdW-DF2": -1.33}, {"member": "CdS (P6_3mc)", "r²SCAN+rVV10": -1.43, "HSE06": -1.14, "rev-vdW-DF2": -1.18}, {"member": "In2O3 (Ia-3)", "r²SCAN": -1.0, "HSE06": -0.73, "rev-vdW-DF2": -0.83}, {"member": "SiC (F-43m)", "r²SCAN": 6.32, "HSE06": 6.46, "rev-vdW-DF2": 6.38}, {"member": "SnO2 (P4_2/mnm)", "r²SCAN": -0.82, "HSE06": -0.56, "rev-vdW-DF2": -0.7}, {"member": "ZnInGaO4 (R3m)", "r²SCAN": -0.89, "HSE06": -0.61, "rev-vdW-DF2": -0.68}, {"member": "GeAsSe (Pnna)", "r²SCAN+rVV10": -1.23, "HSE06": -1.04, "rev-vdW-DF2": -1.14}, {"member": "AlAs (F-43m)", "r²SCAN": 0.76, "HSE06": 0.88, "rev-vdW-DF2": 0.9}, {"member": "GaP (F-43m)", "r²SCAN": 1.29, "HSE06": 1.46, "rev-vdW-DF2": 1.45}, {"member": "ZnTe (F-43m)", "r²SCAN+rVV10": -0.17, "HSE06": 0.09, "rev-vdW-DF2": 0.06}, {"member": "InAl3As4 (P-43m)", "r²SCAN": 0.58, "HSE06": 0.72, "rev-vdW-DF2": 0.73}, {"member": "ZnSe (F-43m)", "r²SCAN": -0.21, "HSE06": -0.04, "rev-vdW-DF2": -0.07}, {"member": "Ga3AlP4 (P-43m)", "r²SCAN": 1.2, "HSE06": 1.35, "rev-vdW-DF2": 1.35}, {"member": "InAlP2 (P-4m2)", "r²SCAN": 0.6, "HSE06": 0.75, "rev-vdW-DF2": 0.76}, {"member": "AlP (F-43m)", "r²SCAN": 0.99, "HSE06": 1.1, "rev-vdW-DF2": 1.14}, {"member": "GaAl3P4 (P-43m)", "r²SCAN": 1.05, "HSE06": 1.18, "rev-vdW-DF2": 1.2}, {"member": "MgZn7Se8 (F-43m)", "r²SCAN": -0.37, "HSE06": -0.19, "rev-vdW-DF2": -0.21}, {"member": "Zn2SnO4 (P4_122)", "r²SCAN": -0.92, "HSE06": -0.63, "rev-vdW-DF2": -0.6}, {"member": "InAl3P4 (P-43m)", "r²SCAN": 0.8, "HSE06": 0.93, "rev-vdW-DF2": 0.96}, {"member": "MgZn3Se4 (P-43m)", "r²SCAN": -0.34, "HSE06": -0.19, "rev-vdW-DF2": -0.2}, {"member": "PbTiO3 (P4mm)", "r²SCAN": 0.44, "HSE06": 0.58, "rev-vdW-DF2": 0.64}, {"member": "WO3 (P2_1/c)", "r²SCAN": -3.79, "HSE06": -3.54, "rev-vdW-DF2": -3.63}, {"member": "TiO2 (P4_2/mnm)", "r²SCAN": -0.26, "HSE06": -0.26, "rev-vdW-DF2": -0.05}, {"member": "BaTiO3 (P4mm)", "note": "The host is probably unstable at 0 K.", "r²SCAN": 1.41, "HSE06": 1.49, "rev-vdW-DF2": 1.65}, {"member": "CeO2 (Fm-3m)", "r²SCAN": -0.4, "HSE06": -0.33, "rev-vdW-DF2": -0.12}, {"member": "SrTiO3 (Pm-3m)", "note": "The host is probably unstable at 0 K.", "r²SCAN": 1.61, "HSE06": 1.72, "rev-vdW-DF2": 1.8}, {"member": "GaN (P6_3mc)", "r²SCAN": 2.85, "HSE06": 3.09, "rev-vdW-DF2": 3.02}, {"member": "Zn4SeS3 (P-43m)", "r²SCAN": 0.06, "HSE06": 0.25, "rev-vdW-DF2": 0.23}, {"member": "Mg3CdTe4 (P-43m)", "note": "At a charge of −1 it has taken one Cd's site in r²SCAN+rVV10, so the atom without a site is the host's.", "r²SCAN+rVV10": -0.69, "HSE06": -0.49, "rev-vdW-DF2": -0.5}, {"member": "MgZnSe2 (P-4m2)", "r²SCAN+rVV10": -0.4, "HSE06": -0.19, "rev-vdW-DF2": -0.2}, {"member": "GeO2 (P4_2/mnm)", "r²SCAN": 1.29, "HSE06": 1.5, "rev-vdW-DF2": 1.43}, {"member": "TiO2 (I4_1/amd)", "r²SCAN": -1.59, "HSE06": -1.5, "rev-vdW-DF2": -1.35}, {"member": "SiC (P6_3mc)", "r²SCAN": 5.48, "HSE06": 5.63, "rev-vdW-DF2": 5.61}, {"member": "MgZnO2 (Pmc2_1)", "r²SCAN": 0.18, "HSE06": 0.45, "rev-vdW-DF2": 0.37}, {"member": "ZnS (F-43m)", "r²SCAN": 0.31, "HSE06": 0.52, "rev-vdW-DF2": 0.48}, {"member": "BaTiO3 (R3m)", "r²SCAN": 1.8, "HSE06": 1.95, "rev-vdW-DF2": 2.02}, {"member": "Pb2ZrTiO6 (R3m)", "r²SCAN": 0.35, "HSE06": 0.53, "rev-vdW-DF2": 0.59}, {"member": "YAl3N4 (Cm)", "note": "It was also given starting structures that our other runs suggested, which other members may have lacked.", "r²SCAN": 0.84, "HSE06": 0.88, "rev-vdW-DF2": 1.46}, {"member": "Ga2O3 (C2/m)", "r²SCAN": 0.22, "HSE06": 0.44, "rev-vdW-DF2": 0.4}, {"member": "Nb2O5 (C2/c)", "r²SCAN": -2.37, "HSE06": -2.25, "rev-vdW-DF2": -2.08}, {"member": "B4C (Cm)", "r²SCAN": 4.63, "HSE06": 4.81, "rev-vdW-DF2": 4.74}, {"member": "PbZrO3 (Pbam)", "note": "The host is probably unstable at 0 K.", "r²SCAN": 0.01, "HSE06": 0.18, "rev-vdW-DF2": 0.28}, {"member": "TeO2 (P4_12_12)", "r²SCAN": -1.01, "HSE06": -0.69, "rev-vdW-DF2": -0.78}, {"member": "Ga2O3 (R-3c)", "r²SCAN": 0.46, "HSE06": 0.7, "rev-vdW-DF2": 0.67}, {"member": "Ta2O5 (C2/c)", "r²SCAN": -1.97, "HSE06": -1.82, "rev-vdW-DF2": -1.7}, {"member": "InAl7N8 (Cm)", "r²SCAN": 3.35, "HSE06": 3.51, "rev-vdW-DF2": 3.69}, {"member": "La2O3 (Ia-3)", "r²SCAN": -0.07, "HSE06": 0.11, "rev-vdW-DF2": 0.16}, {"member": "LiNbO3 (R3c)", "note": "At a charge of +1 and 0 it has taken one Li's site in r²SCAN, so the atom without a site is the host's.", "r²SCAN": -1.71, "HSE06": -1.54, "rev-vdW-DF2": -1.45}, {"member": "ZrO2 (P2_1/c)", "r²SCAN": 0.67, "HSE06": 0.86, "rev-vdW-DF2": 0.88}, {"member": "HfZrO4 (Cmmm)", "r²SCAN": 0.2, "rev-vdW-DF2": 0.39}, {"member": "GeO2 (P3_121)", "r²SCAN": -2.58, "HSE06": -2.29, "rev-vdW-DF2": -2.47}, {"member": "La2O3 (P-3m1)", "note": "It has no larger supercell.", "r²SCAN": 0.58, "HSE06": 0.81, "rev-vdW-DF2": 0.78}, {"member": "HfZrO4 (P-1)", "r²SCAN": 0.86, "HSE06": 1.07, "rev-vdW-DF2": 1.05}, {"member": "Al7BN8 (Cm)", "note": "It was also given starting structures that our other runs suggested, which other members may have lacked. At a charge of +3, +2, +1, 0 and −1 it has taken one B's site in r²SCAN, so the atom without a site is the host's.", "r²SCAN": 1.85, "HSE06": 1.97, "rev-vdW-DF2": 2.73}, {"member": "C (Fd-3m)", "r²SCAN": 17.33, "HSE06": 17.54, "rev-vdW-DF2": 17.28}, {"member": "LiTaO3 (R3c)", "note": "At a charge of +1 and 0 it has taken one Li's site in r²SCAN, so the atom without a site is the host's.", "r²SCAN": -1.43, "HSE06": -1.3, "rev-vdW-DF2": -1.18}, {"member": "LaAlO3 (R-3c)", "r²SCAN": 4.4, "HSE06": 4.56, "rev-vdW-DF2": 4.61}, {"member": "ZrO2 (Pca2_1)", "r²SCAN": 1.78, "rev-vdW-DF2": 2.03}, {"member": "Sc2O3 (Ia-3)", "r²SCAN": 0.97, "HSE06": 1.17, "rev-vdW-DF2": 1.17}, {"member": "Dy2O3 (Ia-3)", "r²SCAN": 0.36, "rev-vdW-DF2": 0.54}, {"member": "GaAl7N8 (Cm)", "r²SCAN": 4.36, "HSE06": 4.52, "rev-vdW-DF2": 4.51}, {"member": "HfZrO4 (P2_1)", "r²SCAN": 2.02, "HSE06": 2.18, "rev-vdW-DF2": 2.31}, {"member": "HfO2 (P2_1/c)", "r²SCAN": 1.14, "HSE06": 1.34, "rev-vdW-DF2": 1.31}, {"member": "ZrO2 (P4_2/nmc)", "note": "It was also given starting structures that our other runs suggested, which other members may have lacked. At a charge of −3 it has taken one Zr's site in r²SCAN, so the atom without a site is the host's.", "r²SCAN": 1.11, "HSE06": 1.25, "rev-vdW-DF2": 1.33}, {"member": "ScAl7N8 (Cm)", "r²SCAN": 3.35, "HSE06": 3.44, "rev-vdW-DF2": 3.69}, {"member": "Y2O3 (Ia-3)", "r²SCAN": 0.55, "rev-vdW-DF2": 0.75}, {"member": "BN (P6_3/mmc)", "r²SCAN+rVV10": 0.77, "HSE06": 1.14, "rev-vdW-DF2": 0.97}, {"member": "AlN (P6_3mc)", "r²SCAN": 4.67, "HSE06": 4.8, "rev-vdW-DF2": 4.82}, {"member": "Si2CN4 (Aea2)", "r²SCAN": -0.75, "HSE06": -0.5, "rev-vdW-DF2": -0.6}, {"member": "HfO2 (Pca2_1)", "r²SCAN": 2.42, "HSE06": 2.58, "rev-vdW-DF2": 2.71}, {"member": "Si3N4 (P6_3/m)", "r²SCAN": 0.21, "HSE06": 0.44, "rev-vdW-DF2": 0.36}, {"member": "BN (F-43m)", "note": "It was also given starting structures that our other runs suggested, which other members may have lacked. At a charge of −2 it has taken one B's site in r²SCAN, so the atom without a site is the host's.", "r²SCAN": 13.42, "HSE06": 13.63, "rev-vdW-DF2": 13.49}, {"member": "Y3Al5O12 (Ia-3d)", "r²SCAN": 2.39, "HSE06": 2.49, "rev-vdW-DF2": 2.59}, {"member": "ZrSiO4 (I4_1/amd)", "r²SCAN": 0.9, "HSE06": 1.1, "rev-vdW-DF2": 1.12}, {"member": "HfO2 (P4_2/nmc)", "r²SCAN": 1.64, "HSE06": 1.8, "rev-vdW-DF2": 1.89}, {"member": "Si3N4 (P31c)", "r²SCAN": -0.31, "HSE06": -0.06, "rev-vdW-DF2": -0.17}, {"member": "YOF (R-3m)", "r²SCAN": 0.19, "rev-vdW-DF2": 0.43}, {"member": "Si2ON2 (Cmc2_1)", "r²SCAN": -0.62, "HSE06": -0.38, "rev-vdW-DF2": -0.47}, {"member": "MgO (Fm-3m)", "r²SCAN": 6.35, "HSE06": 6.47, "rev-vdW-DF2": 6.57}, {"member": "HfSiO4 (I4_1/amd)", "r²SCAN": 1.48, "HSE06": 1.7, "rev-vdW-DF2": 1.7}, {"member": "MgAl2O4 (Fd-3m)", "r²SCAN": 2.2, "HSE06": 2.43, "rev-vdW-DF2": 2.44}, {"member": "SiO2 (P3_221)", "note": "It was also given starting structures that our other runs suggested, which other members may have lacked.", "r²SCAN": -1.12, "rev-vdW-DF2": -1.06}, {"member": "Al2O3 (R-3c)", "r²SCAN": 3.36, "HSE06": 3.58, "rev-vdW-DF2": 3.6}, {"member": "CaF2 (Fm-3m)", "r²SCAN": -0.99, "HSE06": -0.79, "rev-vdW-DF2": -0.73}, {"member": "BeO (P6_3mc)", "note": "It was also given starting structures that our other runs suggested, which other members may have lacked. At a charge of −1, −3, −4 and −5 it has taken one Be's site in r²SCAN, so the atom without a site is the host's.", "r²SCAN": 6.09, "HSE06": 6.23, "rev-vdW-DF2": 6.43}, {"member": "AlF3 (R-3c)", "r²SCAN": -2.14, "HSE06": -1.84, "rev-vdW-DF2": -1.9}], "agreement": {"margin": 0.1, "all methods": {"on_each_member's_sign": {"agree": 117, "disagree": 4, "too_close_to_tell": 17}, "on_each_pair's_order": {"agree": 8660, "disagree": 44, "too_close_to_tell": 503}}, "HSE06 against rev-vdW-DF2": {"on_each_member's_sign": {"agree": 120, "disagree": 0, "too_close_to_tell": 12}, "on_each_pair's_order": {"agree": 8140, "disagree": 44, "too_close_to_tell": 462}, "mean_difference": -0.0142, "mean_absolute_difference_as_percent_of_the_mean_size": 5.5, "mean_absolute_difference_in_changes_between_members_as_percent_of_their_mean_size": 5.7}, "r²SCAN against rev-vdW-DF2": {"on_each_member's_sign": {"agree": 91, "disagree": 0, "too_close_to_tell": 6}, "on_each_pair's_order": {"agree": 4441, "disagree": 13, "too_close_to_tell": 202}, "mean_difference": -0.194, "mean_absolute_difference_as_percent_of_the_mean_size": 10.0, "mean_absolute_difference_in_changes_between_members_as_percent_of_their_mean_size": 3.5}, "r²SCAN+rVV10 against rev-vdW-DF2": {"on_each_member's_sign": {"agree": 27, "disagree": 2, "too_close_to_tell": 12}, "on_each_pair's_order": {"agree": 725, "disagree": 0, "too_close_to_tell": 95}, "mean_difference": -0.254, "mean_absolute_difference_as_percent_of_the_mean_size": 43.8, "mean_absolute_difference_in_changes_between_members_as_percent_of_their_mean_size": 8.4}}}]}